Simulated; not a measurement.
{"formula": "Rb2Ac2PaSe6", "space_group": "C2/m", "property": "magnetic ordering temperature, exchange couplings and magnons", "method": {"name": "r²SCAN+rVV10 fit to collinear orders' energies, with a classical Monte Carlo", "program": "The DFT code and UppASD 6.0.2", "known_error": "Our tests had too few crystals with such spins to give its error."}, "notes": ["These values belong to the calculated collinear order, which may well not be the real one, and another order would have others.", "The couplings are from the energies of collinear orders, with the relaxed crystal held. 10 runs were made, in cells of up to 22 atoms. The k-meshes have 24 to 32 points.", "The Curie–Weiss temperature is much rougher than an ordering temperature, and can have the wrong sign where couplings compete.", "With the same couplings, quantum spins S would have mean-field and Curie–Weiss temperatures (S + 1)/S times as large as these classical ones.", "The remaining notes are on the crystal's structure and ground state.", "Few compounds of Pa have been made, so a missing competing phase is likelier than usual.", "A partly filled 5f shell has several states in r²SCAN, and a calculation can end in one that is up to 0.1 eV per atom above the lowest, with another gap and another ranking of the magnetic orders.", "r²SCAN puts the filled 5f levels of protactinium too high and the empty ones too low, so the real gap may be much wider than r²SCAN's.", "With spin–orbit coupling a gap in r²SCAN+rVV10 is usually too narrow, so it needn't be nearer the real one than the gap without.", "r²SCAN+rVV10 can choose the wrong magnetic order, or give one to a crystal that really has none."], "caution": "Some of these results are doubtful; see the notes after them.", "values": {"curie_temperature_K": null}, "structure": {"cell": {"a": 7.769, "b": 13.273, "c": 8.383, "beta": 108.15}, "sites": [["Rb", "4g", 0, 0.1711, 0], ["Ac", "4h", 0, 0.3346, 0.5], ["Pa", "2c", 0, 0, 0.5], ["Se", "4i", 0.2392, 0, 0.2982], ["Se", "8j", 0.2239, 0.157, 0.7016]], "relaxed_in": "r²SCAN+rVV10", "starting_structure": "a calculated one from the Alexandria database"}, "ground_state": {"method": "r²SCAN+rVV10", "program": "dft", "energy_above_hull_meV_per_atom": 57, "magnetic_order": "ferromagnetic", "kind_of_order_is_decided_in_this_method": false}, "notes_on_the_results": {"notes": ["Because of the f moments of Pa, none of the figures below is given as a value.", "They are fitted to E = −Σ J e·e over pairs of unit vectors, so a positive J favours parallel spins. There are 3 couplings, out to 8.4 Å, which take in those of longer bonds. The fit misses the energies by 0.01 meV per spin, where those energies span 0.96 meV per spin. The spins are Pa 1.0 μB, by the orders' net moments. Spin–orbit coupling is left out, and the functional describes the f moments of Pa badly, so what follows may be far from the truth.", "The chief couplings in meV, each with the first atom's number of such neighbours: Pa–Pa +0.23 (4 at 7.69 Å), +0.18 (2 at 7.77 Å), +0.01 (2 at 8.38 Å).", "All of one atom's couplings add up to: Pa +1.31 meV.", "In the model this order is stable against every small turn, so no spiral, canting or other order lies lower.", "In a classical Monte Carlo (UppASD) it orders at 3.0 K, against 5.1 K in mean field. The Curie–Weiss temperature is +5.1 K for these classical spins.", "Magnons, by UppASD's linear spin-wave theory without anisotropy: their band is 4.0 meV wide, and the stiffness D of ħω = Dq² is 14 meV Å², the geometric mean of three principal values that run from 1.7 to 41. That is an exchange stiffness A of 0.01 pJ/m.", "The remaining notes are on the crystal's structure and ground state.", "The ground state's moments on protactinium are the spins alone, without the orbital moments that spin–orbit coupling brings. The real moments on protactinium, and their order, may be quite different, or they may vanish.", "The magnetic order is undecided, since the lowest states are too close to rank with confidence. The spins lie 7.7 Å or more apart and hardly couple, so they would be paramagnetic at all but the lowest temperatures."]}, "run_times": {"this_property": ["r²SCAN+rVV10 single point, 10 runs (22 atoms, spin-polarised): from 38 s (30 k-points) to 3.4 min (32 k-points) on 16 vCPUs, summing to 20 min.", "UppASD, classical Heisenberg Monte Carlo temperature scan with the model's ground state and spin waves (1 spin and 4 couplings per cell, supercells of some thousands of spins): 13 s on 16 vCPUs (Intel Xeon).", "Together these used 5.3 vCPU-hours."]}}